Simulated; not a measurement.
{"material": "amorphous Si₈₅C₁₅ at 2.364 g/cm³", "nominal_atomic_percent": {"C": 15.0, "Si": 85.0}, "how_its_cells_were_made": "Learned potentials (NEPs) cooled 6 melts of about 100 atoms (starting temperature 2800 to 3100 K) at 6.3 to 98 K/ps, at the stated density. Of several coolings of each, the amorphous one of lowest energy was annealed by the learned potential PET-MAD. The amorphous ones were 6 from the NEP fitted to PBEsol. VASP, in r²SCAN+rVV10 without spin, then relaxed each glass's atoms at 0 K. Springs hindered gas molecules from forming while it was hot. The density is an input. So fast a quench leaves far more dangling bonds than a real film has, and the composition may really crystallise or unmix.", "cell": "Number 4 of 6. One cell's values scatter about the glass's.", "atoms_in_the_cell": {"C": 15, "Si": 85}, "structure": {"method": "A learned potential's quench, last relaxed in r²SCAN+rVV10 by our DFT code.", "cubic_cell_side_angstrom": 12.172, "positions_angstrom": {"C": [[10.32, 10.35, 1.84], [8.19, 6.69, 6.3], [4.7, 1.38, 5.3], [6.42, 6.69, 3.55], [9.4, 9.33, 7.21], [10.09, 8.28, 4.34], [4.85, 2.61, 8.05], [10.24, 7.24, 1.77], [9.07, 5.08, 3.88], [7.06, 9.05, 5.45], [2.28, 1.11, 7.19], [3.04, 3.95, 5.74], [7.58, 9.53, 2.6], [6.41, 4.07, 5.7], [11.85, 5.64, 4.1]], "Si": [[7.53, 5.6, 4.88], [8.03, 9.06, 8.55], [9.83, 5.93, 7.01], [9.48, 8.88, 2.58], [6.58, 1.25, 2.58], [12.0, 4.46, 0.68], [3.64, 2.31, 6.58], [12.17, 3.5, 8.64], [8.03, 7.19, 10.04], [12.09, 6.32, 11.27], [3.38, 0.64, 4.07], [10.59, 4.48, 4.98], [9.29, 0.44, 8.44], [7.99, 2.47, 1.1], [2.14, 10.4, 9.46], [0.86, 5.11, 2.72], [11.96, 10.06, 9.21], [8.43, 4.58, 2.11], [6.54, 5.46, 9.12], [0.47, 1.7, 7.17], [11.73, 2.12, 5.01], [11.58, 0.21, 8.7], [1.74, 11.0, 0.95], [7.27, 10.93, 5.51], [9.33, 11.18, 6.59], [10.23, 9.62, 10.8], [9.93, 11.86, 2.86], [3.34, 10.17, 11.56], [10.33, 6.58, 3.52], [3.61, 7.72, 9.15], [3.84, 3.3, 9.53], [2.53, 9.03, 7.6], [7.66, 11.37, 3.27], [6.71, 7.89, 6.95], [10.88, 12.07, 4.93], [4.97, 6.49, 7.73], [11.89, 2.13, 0.28], [4.52, 3.82, 2.8], [2.02, 4.66, 8.92], [0.21, 1.82, 10.23], [5.47, 12.1, 6.34], [6.53, 3.55, 7.6], [4.02, 10.23, 6.27], [2.49, 1.75, 10.72], [0.91, 6.66, 5.15], [6.4, 0.26, 10.56], [2.88, 0.34, 8.88], [9.88, 5.9, 10.6], [4.08, 9.31, 4.1], [8.28, 11.07, 9.85], [2.0, 5.19, 6.69], [5.21, 11.42, 0.2], [4.5, 8.1, 11.35], [2.3, 11.78, 5.98], [9.92, 5.63, 0.76], [11.04, 8.48, 7.53], [7.23, 2.44, 10.97], [1.76, 7.09, 1.87], [5.87, 2.64, 4.43], [11.79, 8.63, 5.32], [5.18, 0.74, 8.53], [8.8, 8.36, 5.68], [6.41, 8.59, 3.76], [2.04, 6.43, 10.34], [4.68, 5.97, 3.78], [9.28, 11.04, 0.34], [1.92, 1.23, 0.94], [0.62, 10.7, 4.81], [6.73, 6.18, 1.68], [4.33, 0.85, 1.84], [9.98, 4.38, 8.8], [5.57, 4.14, 10.84], [9.89, 1.14, 1.03], [2.43, 10.7, 3.2], [11.88, 7.78, 0.92], [2.83, 7.36, 3.89], [2.47, 3.79, 3.84], [7.15, 9.98, 0.8], [1.44, 1.79, 3.43], [11.72, 10.07, 0.63], [6.8, 7.85, 12.0], [8.38, 2.6, 8.8], [4.93, 4.93, 0.8], [3.23, 6.41, 0.19], [4.69, 5.02, 5.84]]}}, "density": {"method": "It's an input.", "g_per_cm3": 2.36}, "pressure": {"method": "The static pressure at that density, in r²SCAN+rVV10 by our DFT code.", "known_error": "It was within 1.5 GPa of VASP's in 19 films. It depends on the quench, and isn't a prediction of a deposited film's stress.", "gpa": -2.4}, "thermal_conductivity": {"method": "Calculated by the harmonic theory of Allen and Feldman, in r²SCAN+rVV10 without spin, by our plane-wave PAW DFT code. That relaxed the cell's atoms again at its volume, to 0.003 eV/Å, and found its force constants by perturbation theory, at 500 eV and the k-point (¼, ¼, ¼). They were interpolated to 4×4×4 wavevectors, with the long-ranged forces of the Born charges. A mode's diffusivity sums its couplings to the others by the heat flux, and we gave that sum's delta function a Gaussian's standard deviation of 1.2 meV, which is four spacings of the lower half of the modes. The modes have Bose–Einstein statistics, and the structure is frozen at every temperature. Anharmonicity, the long free paths of sound waves, any electrons' heat and a film's interfaces are left out.", "known_error": "It failed its check, and can read far too low. For 17 films of silicon nitride, silicon and carbon at room temperature, it gave a median 0.7 of the measured value, and 0.4 to 1.0 for eight in ten. It told them apart no better than one constant does. Hydrogenated silicon came out at a third of the measured value, and a bulk diamond-like carbon at under a tenth. Three carbon films read 0.8 to 1.5 at room temperature, and 0.4 to 0.9 at 100 K.", "cautions": ["Some of these results are doubtful; see the notes after them."], "at_300_k_w_per_m_k": 0.72, "along_x_y_and_z_at_300_k_w_per_m_k": [0.711, 0.677, 0.773], "by_temperature_w_per_m_k": {"100 K": 0.401, "150 K": 0.547, "200 K": 0.634, "250 K": 0.687, "300 K": 0.72, "400 K": 0.757, "500 K": 0.776, "600 K": 0.787}, "notes_on_the_results": {"cautions": ["In this cell, halving or doubling the Gaussian changes the value at 100 K by 17%."]}}, "dielectric_response": {"method": "Perturbation theory in r²SCAN+rVV10 by our DFT code, on a shifted 2×2×2 mesh, with the ions' part from the harmonic modes at Γ. One soft mode can dominate that part in a cell.", "known_error": "These weren't checked against measurements, and defect levels in a quenched cell's gap can inflate them. In 16 cells the electronic constant was a median 7% above that of a method in VASP, and the static one 11%.", "electronic_dielectric_constant": 17.1, "static_dielectric_constant": 19.2, "mean_born_charges_e": {"C": -3.22, "Si": 0.57}}, "run_times": ["r²SCAN+rVV10 relaxation, perturbation theory with a field and Allen–Feldman sums in our DFT code (100 atoms): 844 s on 16 vCPUs (AMD EPYC)."]}